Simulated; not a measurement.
{"material": "amorphous Al₃₉Si₃₉La₂₂ oxynitride with 34% N", "family": "silicate, aluminate and oxynitride glasses", "design": {"Al": 39, "Mg": 0, "Sr": 0, "La": 22, "Y": 0, "Sc": 0, "Ta": 0, "Ti": 0, "nitrogen": 34}, "nominal_atomic_percent": {"Al": 15.93, "Si": 15.93, "La": 8.98, "O": 39.05, "N": 20.11}, "method": "A learned potential (a NEP fitted to r²SCAN) cooled 16 melts of about 399 atoms from 3692 K at 7 K/ps in LAMMPS. Anions were kept from pairing in the melts, and any percentage of N in the name is of the anions. The densities and neighbours are the potential's, at 300 K, over the 16 that stayed amorphous. The mean coordination counts the anions around a cation, which lie within 2.4 Å of Al, 3.2 Å of La and 2.1 Å of Si, or 0.1 Å more for nitrogen. The neighbours are counted in the same way. The rest are means over small cells, which the potential quenched faster. r²SCAN in the DFT code relaxed the atoms without spin, in a cell whose volume the potential had set, and HSE06 was run on the result. A gap lies between a cell's highest filled and lowest empty levels at Γ, so tail and defect states count. The formation energy is from the elements' crystals and O₂ and N₂ molecules, with no correction. The quench is many orders of magnitude faster than any real melt's, and the glass has no hydrogen or pores, so a deposited film may be denser or lighter. This composition may crystallise, unmix or lose nitrogen when it is really melted.", "check_against_measurements": {"summary": "This method's density was compared with 56 measurements on bulk silicate, aluminate and oxynitride glasses, of which 23 were new after the potential's last refit. It was 4% low on average and 11% low at worst, in the only glass with Ta, and a change between two glasses was off by 3.7% (root mean square). Only one glass had Ti, and every one with nitrogen also had Mg, Sr, Sc, Y or La. The number density is the same quantity over the known mean mass, so it has the same errors. No deposited film was compared, and nor was any gap, formation energy or coordination number.", "properties": {"density": {"bar": "met", "least_change_taken_as_resolved": "8%"}, "number density": {"bar": "met", "least_change_taken_as_resolved": "8%"}}}, "density_g_per_cm3": {"mean": 3.848, "standard_error": 0.009}, "atoms_per_nm3": {"mean": 76.439, "standard_error": 0.184}, "mean_coordination": {"mean": 4.78, "standard_error": 0.011}, "formation_energy_ev_per_atom": {"mean": -2.518, "standard_error": 0.008}, "r2scan_gap_ev": {"mean": 3.069, "standard_error": 0.12}, "hse06_gap_ev": {"mean": 4.167, "standard_error": 0.119}, "each_glass_density_g_per_cm3": [3.792, 3.895, 3.905, 3.794, 3.864, 3.859, 3.887, 3.88, 3.841, 3.813, 3.795, 3.864, 3.835, 3.813, 3.857, 3.882], "neighbours": {"Al": {"O": {"number": 2.724, "distance_angstrom": 1.812}, "N": {"number": 1.454, "distance_angstrom": 1.888}}, "La": {"O": {"number": 5.333, "distance_angstrom": 2.597}, "N": {"number": 1.894, "distance_angstrom": 2.725}}, "Si": {"O": {"number": 1.931, "distance_angstrom": 1.659}, "N": {"number": 2.071, "distance_angstrom": 1.726}}}, "small_cells": {"asked": 6, "relaxed": 6, "with_hse06": 6, "whose_relaxation_ended_early": 0, "with_crystalline_order": 0}, "run_times": ["a learned potential's quench at 7 K/ps in LAMMPS, 4 melts to a run, 4 runs (397 to 399 atoms): 3,567 to 5,921 s each on 4 vCPUs (AMD EPYC).", "a learned potential's quench of 6 small cells in LAMMPS (81 atoms): 324 s on 4 vCPUs (AMD EPYC).", "r²SCAN relaxation, 6 runs (81 to 83 atoms): 23 to 82 s each on 16 vCPUs (AMD EPYC, Intel Xeon).", "r²SCAN single point, 6 runs (81 to 83 atoms): 6 to 13 s each on 16 vCPUs (AMD EPYC, Intel Xeon).", "HSE06 single point, 6 runs (81 to 83 atoms): 14 to 27 s each on 16 vCPUs (AMD EPYC)."]}